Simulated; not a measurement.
{"material": "amorphous SiO₂/largely crystalline HfO₂ with an oxide layer of 75% Tl and 25% Al", "family": "dipole layers between amorphous silica and largely crystalline hafnia", "design": {"dopant": "Al", "codopant": "Tl", "share": 75}, "added_cations_1e14_per_cm2": {"Al": 1.81, "Tl": 5.44}, "method": "Learned potentials made this structure. NEP89 quenched the two films, and PET-MAD relaxed them, and then, with every mass set to 25 u, melted the middle of the stack at 5000 K, held it at 3200 K for 4.5 ps, cooled it to 1400 K in 9 ps and then to 100 K, and relaxed it. r²SCAN at 500 eV (PAW, Γ point, dipole correction) then relaxed it for up to 12 steps, towards 0.12 eV/Å. Atoms tagged 0 stayed where the potentials put them, and those tagged 2 moved as one body. The undoped stacks' and crystalline oxides' values were calculated beforehand in the DFT code, with the same PAW files. A threshold shift is the vacuum step of a blank, which is the same stack with a layer of HfO₂, less this stack's.", "check_against_measurements": "This method missed its check: for six elements, differences between mean shifts were 0.32 V off, where 0.25 was allowed and predicting no change gives 0.44. That supports a large change's direction, and not its size. The other quantities are unchecked. Measured with Al alone, in other stacks: +40 mV for each 10¹⁴/cm² (Suarez-Segovia et al., IEEE Electron Device Letters), and +0.12 V for 0.56 nm of its oxide (Zheng et al., IEEE Transactions on Electron Devices, 2022). No measured shift was compared for Tl.", "limits": "There is no silicon channel, gate metal or fixed charge, and the layer was put at the interface by hand. The potentials have no explicit long-range electrostatics. PET-MAD's energies favour large dipoles more than r²SCAN's do, so it probably exaggerates differences between layers. The slab's free faces can set its gap. The melt's height is fixed by an assumed volume for each oxide, which the added thickness mostly repeats.", "note": "This is one small glass. Its step scatters from glass to glass by 0.6 to 1.2 V, depending on the layer, so only the mean of many is a prediction. A state's shares are as the DFT code divides it among the atoms, and another division would give other shares.", "zero_of_the_shifts": "The blank only adds HfO₂ to HfO₂, which should shift nothing, yet its vacuum step lies 0.26 ± 0.05 V from that of the stack with no layer, for an unknown cause. So the zero of these shifts is unsure by about that much, and those from the blank were mostly more negative than the measured ones.", "threshold_shift_of_all_cells_V": {"mean": -1.077, "standard_error": 0.091, "cells": 123, "mean_from_the_stack_with_no_layer": -0.815}, "r2SCAN": {"vacuum_step_hafnia_less_silica_eV": 0.245, "slab_gap_eV": 2.862, "highest_filled_state_shares": {"O": 0.96, "Si": 0.0, "Hf": 0.04, "Al": 0.0, "Tl": 0.0}, "lowest_empty_state_shares": {"O": 0.31, "Si": 0.05, "Hf": 0.01, "Al": 0.02, "Tl": 0.6}, "threshold_shift_V": -1.534, "largest_force_left_eV_per_angstrom": 0.107, "dopants": {"Al": {"effective_coordination_number": 3.99, "oxygen_bond_angstrom": 1.773, "share_of_its_oxygens_on_Si": 0.12, "share_of_its_oxygens_on_Hf": 0.88}, "Tl": {"effective_coordination_number": 3.07, "oxygen_bond_angstrom": 2.635, "share_of_its_oxygens_on_Si": 0.47, "share_of_its_oxygens_on_Hf": 0.73}}, "Si_O_Si_bridges": 44, "oxygens_on_one_Si": 8, "O_O_bonds": 0}, "structure_from_the_learned_potentials": {"cell_angstrom": [10.5, 10.5, 29.0], "elements": "O O O Si O Si Si Si Si O O O Si O O Si O O Si O Si O O Si O Si O Si O Si O O O O O Si O O Si O Si O O O O O O Si O O O O O O O Si O Si Si Si Si O Si O O O O O Si O O O O Hf O Hf Hf O O O O O O O O O Hf Hf O O O Hf O Hf O O O O Hf O Hf O O O Hf O Hf Hf O O O O Hf Hf Hf O Hf Hf O Hf O O O Hf Hf Hf O O O Hf O Hf O O O O O O O O Hf O O O O Al O Tl Tl O O Tl Tl Tl Tl O O Al", "tags": "10100111100101111100001100001000111111010101001000010001111010110101010022122122122221112121112222212211211121221221111211112212122111212111122211111111111111", "positions_angstrom": [[0.756, 2.217, 12.369], [8.64, 5.703, 7.597], [2.046, 9.653, 9.317], [5.654, 4.928, 6.787], [6.681, 10.021, 8.896], [6.102, 1.014, 9.157], [9.876, 5.481, 13.956], [4.094, 6.67, 16.191], [1.904, 5.137, 9.395], [6.353, 4.644, 8.233], [8.553, 8.902, 7.478], [10.38, 4.129, 14.734], [1.719, 0.686, 8.578], [6.475, 10.009, 11.291], [7.455, 5.945, 11.661], [8.104, 9.986, 11.523], [4.708, 1.014, 9.998], [8.292, 0.887, 12.298], [2.967, 1.622, 6.008], [2.766, 3.223, 5.697], [8.082, 9.222, 8.976], [2.188, 3.916, 8.066], [7.61, 7.848, 9.823], [1.692, 2.567, 11.145], [8.873, 7.211, 5.449], [7.969, 4.474, 8.443], [9.904, 9.843, 5.437], [2.728, 4.519, 6.651], [9.876, 5.187, 12.309], [0.227, 0.651, 5.978], [0.451, 7.987, 6.819], [4.494, 1.259, 5.515], [7.892, 3.438, 12.176], [8.961, 10.009, 10.115], [8.63, 4.488, 9.914], [2.84, 8.162, 9.467], [1.434, 1.647, 9.829], [5.752, 7.766, 11.962], [8.563, 2.838, 6.056], [3.225, 2.278, 11.729], [8.208, 5.837, 6.026], [7.141, 1.902, 10.081], [2.876, 1.287, 7.603], [5.749, 1.918, 12.315], [8.455, 3.114, 7.669], [5.592, 3.574, 5.921], [0.448, 6.657, 14.358], [9.53, 8.482, 6.265], [0.432, 0.506, 7.594], [6.58, 5.996, 5.978], [1.726, 0.815, 5.316], [2.62, 6.565, 10.172], [4.114, 5.325, 6.912], [0.811, 6.047, 8.605], [7.326, 1.817, 5.64], [7.288, 7.489, 11.403], [4.151, 10.229, 12.178], [4.447, 1.264, 11.582], [5.088, 9.127, 11.376], [1.43, 6.865, 7.353], [7.26, 2.059, 11.712], [1.761, 5.754, 6.202], [8.533, 4.761, 11.511], [1.675, 4.146, 10.643], [8.563, 4.352, 5.37], [5.609, 6.939, 15.629], [5.712, 1.647, 7.754], [4.262, 8.614, 10.092], [5.797, 2.002, 6.183], [8.309, 8.534, 12.236], [2.737, 7.598, 7.983], [9.898, 2.016, 5.674], [8.143, 3.09, 21.87], [9.617, 10.089, 23.255], [6.667, 3.154, 18.067], [9.619, 3.089, 23.255], [1.78, 8.339, 22.152], [3.821, 3.081, 17.959], [0.413, 4.837, 23.622], [2.893, 6.589, 21.867], [8.296, 10.187, 19.088], [5.614, 6.591, 21.673], [8.472, 1.34, 23.683], [3.22, 4.839, 23.681], [8.141, 6.592, 21.871], [0.674, 9.831, 15.439], [5.215, 2.956, 19.515], [10.138, 9.705, 19.582], [0.412, 8.34, 23.626], [6.741, 8.232, 20.091], [5.612, 10.089, 21.674], [0.474, 2.97, 19.372], [9.513, 7.888, 19.697], [8.049, 4.657, 18.728], [0.366, 3.088, 21.667], [5.661, 1.339, 23.63], [2.895, 3.089, 21.867], [8.472, 8.341, 23.684], [4.366, 3.088, 23.257], [6.374, 0.315, 17.56], [7.03, 1.34, 22.159], [3.219, 1.34, 23.68], [1.253, 6.373, 17.6], [1.565, 1.273, 20.034], [7.031, 4.84, 22.157], [9.777, 5.126, 19.507], [5.5, 6.696, 19.462], [6.138, 10.096, 19.478], [0.364, 10.088, 21.668], [8.665, 4.868, 16.774], [0.364, 6.59, 21.668], [8.473, 4.842, 23.682], [2.977, 10.196, 19.384], [7.028, 8.341, 22.16], [1.782, 4.838, 22.152], [6.712, 4.917, 20.136], [0.731, 7.753, 16.157], [0.503, 6.677, 19.497], [3.534, 5.129, 15.973], [4.364, 10.089, 23.258], [1.689, 8.524, 20.069], [8.346, 5.853, 14.318], [1.708, 4.699, 19.841], [7.639, 6.518, 16.076], [1.781, 1.34, 22.151], [9.617, 6.59, 23.255], [8.846, 2.12, 16.304], [5.661, 4.838, 23.627], [0.78, 3.502, 17.434], [4.364, 6.588, 23.257], [5.616, 3.088, 21.673], [2.929, 4.837, 18.087], [2.605, 0.182, 17.499], [10.334, 0.904, 18.138], [3.219, 8.339, 23.679], [4.476, 8.871, 19.163], [0.412, 1.34, 23.623], [4.41, 1.025, 19.67], [9.134, 7.761, 16.219], [6.828, 1.493, 20.053], [8.071, 1.442, 18.056], [2.892, 10.09, 21.868], [8.141, 10.09, 21.871], [5.66, 8.339, 23.632], [0.544, 8.968, 17.848], [9.831, 3.581, 16.325], [2.917, 7.685, 15.636], [1.98, 2.825, 14.61], [4.508, 10.165, 15.961], [4.331, 4.914, 19.603], [6.913, 6.325, 18.022], [0.888, 10.252, 12.85], [2.75, 6.328, 13.294], [5.338, 3.097, 15.918], [8.496, 10.136, 15.229], [4.1, 6.635, 17.847], [9.004, 2.831, 19.204], [0.923, 0.024, 17.051]]}, "structure_after_r2SCAN": {"cell_angstrom": [10.5, 10.5, 29.0], "elements": "O O O Si O Si Si Si Si O O O Si O O Si O O Si O Si O O Si O Si O Si O Si O O O O O Si O O Si O Si O O O O O O Si O O O O O O O Si O Si Si Si Si O Si O O O O O Si O O O O Hf O Hf Hf O O O O O O O O O Hf Hf O O O Hf O Hf O O O O Hf O Hf O O O Hf O Hf Hf O O O O Hf Hf Hf O Hf Hf O Hf O O O Hf Hf Hf O O O Hf O Hf O O O O O O O O Hf O O O O Al O Tl Tl O O Tl Tl Tl Tl O O Al", "tags": "10100111100101111100001100001000111111010101001000010001111010110101010022122122122221112121112222212211211121221221111211112212122111212111122211111111111111", "positions_angstrom": [[0.68, 2.261, 12.341], [8.64, 5.703, 7.597], [2.046, 9.651, 9.293], [5.654, 4.928, 6.787], [6.681, 10.021, 8.896], [6.089, 1.009, 9.164], [9.656, 5.604, 13.911], [3.807, 6.846, 16.094], [1.901, 5.143, 9.403], [6.353, 4.644, 8.233], [8.553, 8.902, 7.478], [10.125, 4.241, 14.679], [1.719, 0.686, 8.578], [6.456, 9.995, 11.285], [7.33, 5.894, 11.53], [8.078, 9.953, 11.522], [4.692, 1.01, 9.994], [8.262, 0.86, 12.29], [2.967, 1.622, 6.008], [2.766, 3.223, 5.697], [8.082, 9.222, 8.976], [2.188, 3.916, 8.066], [7.589, 7.845, 9.799], [1.654, 2.563, 11.143], [8.873, 7.211, 5.449], [7.969, 4.474, 8.443], [9.904, 9.843, 5.437], [2.728, 4.519, 6.651], [9.763, 5.289, 12.273], [0.227, 0.651, 5.978], [0.451, 7.987, 6.819], [4.494, 1.259, 5.515], [7.866, 3.426, 12.168], [8.951, 9.994, 10.121], [8.639, 4.45, 9.897], [2.84, 8.163, 9.466], [1.418, 1.649, 9.814], [5.724, 7.758, 11.958], [8.563, 2.838, 6.056], [3.181, 2.248, 11.724], [8.208, 5.837, 6.026], [7.122, 1.901, 10.08], [2.876, 1.287, 7.603], [5.722, 1.904, 12.308], [8.455, 3.114, 7.669], [5.592, 3.574, 5.921], [0.207, 6.782, 14.32], [9.53, 8.482, 6.265], [0.432, 0.506, 7.594], [6.58, 5.996, 5.978], [1.726, 0.815, 5.316], [2.611, 6.574, 10.161], [4.114, 5.325, 6.912], [0.811, 6.047, 8.605], [7.326, 1.817, 5.64], [7.243, 7.459, 11.373], [4.131, 10.217, 12.169], [4.415, 1.253, 11.58], [5.071, 9.119, 11.38], [1.43, 6.865, 7.353], [7.237, 2.042, 11.714], [1.761, 5.754, 6.202], [8.465, 4.756, 11.48], [1.67, 4.146, 10.636], [8.563, 4.352, 5.37], [5.318, 7.1, 15.514], [5.712, 1.647, 7.754], [4.263, 8.621, 10.075], [5.797, 2.002, 6.183], [8.276, 8.489, 12.21], [2.737, 7.598, 7.983], [9.898, 2.016, 5.674], [7.79, 3.267, 21.769], [9.263, 10.266, 23.154], [6.345, 3.332, 17.966], [9.265, 3.266, 23.154], [1.426, 8.516, 22.05], [3.52, 3.271, 17.833], [0.059, 5.014, 23.521], [2.539, 6.766, 21.766], [7.936, 10.363, 19.012], [5.26, 6.768, 21.572], [8.118, 1.518, 23.582], [2.867, 5.016, 23.58], [7.788, 6.77, 21.77], [0.367, 9.994, 15.348], [4.886, 3.13, 19.422], [9.782, 9.891, 19.497], [0.058, 8.517, 23.524], [6.384, 8.408, 19.98], [5.259, 10.267, 21.573], [0.133, 3.171, 19.3], [9.178, 8.073, 19.61], [7.723, 4.831, 18.619], [0.012, 3.266, 21.566], [5.307, 1.516, 23.529], [2.541, 3.267, 21.765], [8.118, 8.519, 23.582], [4.013, 3.265, 23.156], [6.032, 0.499, 17.442], [6.676, 1.518, 22.058], [2.866, 1.517, 23.579], [0.949, 6.549, 17.522], [1.208, 1.452, 19.93], [6.678, 5.017, 22.056], [9.453, 5.297, 19.395], [5.206, 6.855, 19.354], [5.784, 10.274, 19.372], [0.01, 10.265, 21.567], [8.362, 5.009, 16.665], [0.01, 6.767, 21.567], [8.119, 5.019, 23.581], [2.636, 10.374, 19.301], [6.674, 8.518, 22.059], [1.428, 5.015, 22.05], [6.382, 5.095, 20.021], [0.45, 7.907, 16.084], [0.163, 6.862, 19.414], [3.214, 5.321, 15.854], [4.01, 10.266, 23.157], [1.343, 8.702, 19.965], [8.111, 5.976, 14.199], [1.384, 4.874, 19.742], [7.357, 6.658, 15.952], [1.427, 1.517, 22.05], [9.264, 6.767, 23.153], [8.503, 2.269, 16.202], [5.308, 5.016, 23.526], [0.46, 3.645, 17.348], [4.011, 6.765, 23.156], [5.262, 3.266, 21.572], [2.622, 5.018, 18.004], [2.243, 0.363, 17.421], [9.966, 1.047, 18.039], [2.866, 8.516, 23.578], [4.126, 9.072, 19.017], [0.058, 1.517, 23.521], [4.062, 1.215, 19.579], [8.832, 7.902, 16.099], [6.484, 1.681, 19.932], [7.742, 1.609, 17.98], [2.538, 10.267, 21.766], [7.787, 10.268, 21.769], [5.306, 8.516, 23.531], [0.186, 9.126, 17.748], [9.519, 3.71, 16.247], [2.627, 7.874, 15.556], [1.754, 2.959, 14.661], [4.144, 10.338, 15.914], [3.994, 5.09, 19.517], [6.614, 6.49, 17.897], [0.871, 10.277, 12.933], [2.524, 6.284, 13.344], [5.083, 3.251, 15.849], [8.128, 10.3, 15.171], [3.82, 6.801, 17.741], [8.674, 3.011, 19.095], [0.57, 0.178, 16.968]]}, "run_times": ["melt and quench of 2 cells with the learned potential PET-MAD, 64 runs (158 atoms): 2,006 to 5,754 s each on 4 vCPUs (AMD EPYC, Intel Xeon).", "r²SCAN relaxation, 123 runs (158 atoms): 98 to 1,261 s each on 16 vCPUs (AMD EPYC, Intel Xeon).", "HSE06 single point, 4 runs (158 atoms): 378 to 661 s each on 16 vCPUs (AMD EPYC, Intel Xeon)."]}